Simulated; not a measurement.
{"formula": "La12ScMg3", "space_group": "P4/mmm", "property": "magnetic moments under pressure", "method": {"name": "r²SCAN, from cells of slightly less and more volume with the shape and atoms relaxed, at 0 K", "program": "dft", "known_error": "In our tests of r²SCAN on three strongly magnetic metals, the net moment's fall with pressure was within 12% of the measured one in two of them, but three times too small in YFe₂, and in 29 crystals whose d ln m/d ln V was 1 or more, another meta-GGA found no magnetic order in half, and typically differed by a factor of two in the rest."}, "notes": ["The remaining notes are on the crystal's structure and ground state.", "r²SCAN can give a metal moments that are too large, or that the real one lacks, and can choose the wrong order."], "structure": {"cell": {"a": 5.161, "c": 20.647}, "sites": [["La", "1a", 0, 0, 0], ["La", "1b", 0, 0, 0.5], ["La", "2g", 0, 0, 0.2521], ["La", "4i", 0, 0.5, 0.125], ["La", "4i", 0, 0.5, 0.3757], ["Sc", "1c", 0.5, 0.5, 0], ["Mg", "1d", 0.5, 0.5, 0.5], ["Mg", "2h", 0.5, 0.5, 0.2515]], "relaxed_in": "r²SCAN", "starting_structure": "a calculated one from the Alexandria database"}, "values": {"log_moment_slope_with_log_volume": 5.03, "hydrostatic_bulk_modulus_GPa": 26.9}, "ground_state": {"method": "r²SCAN", "program": "dft", "energy_above_hull_meV_per_atom": 39, "magnetic_order": "antiferromagnetic"}, "notes_on_the_results": {"notes": ["With 2% less and more volume (steps of 0.02 in ln V), and the shape and atoms relaxed, in the same magnetic order, the pressure changes by +0.55 and −0.52 GPa, which is a bulk modulus of 26.9 GPa. Each 1% of volume changes a by 0.34% and c by 0.32%.", "The integral of the spin density's size, which is 0.34 μB per atom, changes by −10.21% when squeezed and by +9.92% when stretched, so d ln m/d ln V is 5.03."]}, "run_times": {"this_property": ["r²SCAN relaxation in a fixed cell, 5 runs (32 atoms, 100 k-points, spin-polarised): from 4.9 min (2 steps) to 25 min (3 steps) on 16 vCPUs, summing to 59 min."]}}